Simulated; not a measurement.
{"formula": "Sn3Te2S", "space_group": "C2/c", "property": "electric field gradients and quadrupole couplings", "method": {"name": "r²SCAN+rVV10", "program": "dft", "known_error": "These runs use's own PAW data, which differ from the ground state's."}, "notes": ["The gradients are for atoms at rest. Vzz is the tensor's principal value of largest size. A coupling is the size of eQVzz/h, for the isotope's tabulated quadrupole moment Q (Stone, IAEA, INDC(NDS)-0833, 2021). A site's number counts its element's sites in the structure's order.", "Spin–orbit coupling is left out, which can move the gradients at and beside Sn and Te. In our tests it moved some heavy elements' by next to nothing, and Bi's in Bi₂Se₃ by over half."], "caution": "Some of these results are doubtful; see the notes after them.", "values": {"sites": {"Sn1": {"Vzz_1e21_V_per_m2": 7.87, "asymmetry": 0.36}, "Sn2": {"Vzz_1e21_V_per_m2": -4.98, "asymmetry": 0.71}, "Te1": {"Vzz_1e21_V_per_m2": 2.64, "asymmetry": 0.9}, "Te2": {"Vzz_1e21_V_per_m2": -11.1, "asymmetry": 0.22}, "S": {"Vzz_1e21_V_per_m2": 3.11, "asymmetry": 0.16, "Vzz_axis": "at 15° to its shortest bond (to Sn)", "isotope": "33S", "quadrupole_coupling_size_MHz": 5.22, "highest_NQR_line_MHz": 2.62}}}, "structure": {"cell": {"a": 7.411, "b": 13.392, "c": 7.551, "beta": 110.42}, "sites": [["Sn", "4c", 0.25, 0.25, 0], ["Sn", "8f", 0.2234, 0.0779, 0.5134], ["Te", "4e", 0, 0.2643, 0.25], ["Te", "4e", 0, 0.5804, 0.25], ["S", "4e", 0, 0.8983, 0.25]], "relaxed_in": "r²SCAN+rVV10", "starting_structure": "a calculated one from the Alexandria database"}, "ground_state": {"method": "r²SCAN+rVV10", "program": "dft", "energy_above_hull_meV_per_atom": 68, "magnetic_order": "none"}, "notes_on_the_results": {"notes": ["By Löwdin's projections in the DFT code, S's p orbital along the axis of Vzz holds 1.47 electrons, and the two across it 1.57 each on average. These counts move charge from anions to cations, so they compare only between sites with like neighbours, and to about 0.03 electron. In our tests an imbalance of under 0.2 electron followed the gradient poorly.", "At Sn1, Sn2, Te1 and Te2, a coarser mesh of k-points may change the gradient by up to a quarter, or by 0.04 × 10²¹ V/m² where it is small.", "Where the asymmetry is near 1, Vzz's sign and axis say little.", "The remaining notes are on the crystal's structure and ground state.", "The ground state's bands, in r²SCAN+rVV10, touch or overlap only slightly, and that functional can close a real gap."]}, "run_times": {"this_property": ["r²SCAN+rVV10 single point with electric field gradients (12 atoms, 576 k-points): 68 s on 16 vCPUs (Intel Xeon).", "r²SCAN+rVV10 single point with electric field gradients on a coarser k-mesh as a check (12 atoms, 294 k-points): 78 s on 4 vCPUs (Intel Xeon).", "r²SCAN+rVV10 single point (12 atoms, 5×5×5 k-mesh): 13 s on 16 vCPUs (AMD EPYC).", "Together these used 27 vCPU-minutes."]}}